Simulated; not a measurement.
{"formula": "Ca6GeO8", "space_group": "Fm-3m", "property": "lattice thermal conductivity", "of": {"temperature_K": 300}, "method": {"name": "the phonons' Boltzmann equation with three-phonon, four-phonon and isotope scattering, and wave-like tunnelling between branches, on forces from r²SCAN", "program": "The DFT code, phono3py 4.13 and FourPhonon 1.3, with our own scripts for the force constants", "known_error": "In our test of r²SCAN near 300 K on 44 crystals that are bonded in three dimensions, it lay typically 13% above single crystals' measured values and 50% above polycrystals', and one in ten was off by a factor of 2."}, "notes": ["The crystal is taken as perfectly ordered, and any mixing of its elements on one kind of site, as in a solid solution, would usually lower the conductivity, and greatly if their masses differ widely.", "The conductivity is a mean over directions, for the perfect lattice as it is at 0 K, whether or not that survives to this temperature.", "The force constants were fitted to the forces in 42 randomly displaced supercells, with Born charges found by perturbation theory with r²SCAN.", "The strongest bonds set the cubic forces' share, which says little of a loosely held atom.", "The carriers' medians are weighted by the heat that each mode carries, and that of the free path needn't be the product of the other two. These medians follow whichever modes still carry the heat, so more scattering can raise them.", "Branches are counted from the lowest at each wavevector.", "The phonons' mesh has 729 wavevectors, and a listed mode's share of the heat is that of all its equivalent wavevectors together. The modes nearest Γ also stand for the longer waves that the mesh misses, so their shares, and those of the lowest frequencies, depend on the mesh.", "Tunnelling between branches is in the conductivity, and is left out of the shares of the heat and of the medians.", "The grains' walls are taken to scatter every phonon.", "An element's sites are numbered in the order in which the structure lists them.", "Wavevectors q are in the reciprocal axes of the conventional cell.", "The remaining notes are on the crystal's structure and ground state.", "The gap in r²SCAN is typically 20 to 30% too narrow, by our tests."], "structure": {"cell": {"a": 9.4}, "sites": [["Ca", "24d", 0, 0.25, 0.25], ["Ge", "4a", 0, 0, 0], ["O", "8c", 0.25, 0.25, 0.25], ["O", "24e", 0.2092, 0, 0]], "relaxed_in": "r²SCAN", "starting_structure": "a calculated one from the Alexandria database"}, "values": {"conductivity_W_per_m_K": 8.7, "isotopically_pure_conductivity_W_per_m_K": 8.8, "conductivity_in_100_nm_grains_W_per_m_K": 5.3, "frequency_below_which_heat_is_carried_in_100_nm_grains_cm-1": {"50%": 104, "90%": 272}, "percent_of_heat_by_the_lowest_three_branches_in_100_nm_grains": 69, "lattice_thermal_diffusivity_mm2_per_s": 3.6, "isochoric_heat_capacity_MJ_per_m3_K": 2.43, "heat_carriers": {"median_free_path_nm": 50, "median_speed_km_per_s": 4.3, "median_lifetime_ps": 11, "percent_of_heat_capacity_that_carries_half_the_heat": 0.59}, "frequency_below_which_heat_is_carried_cm-1": {"50%": 78, "90%": 215}, "percent_of_heat_by_frequency_cm-1": {"0 to 50": 18, "50 to 100": 46, "100 to 150": 18, "150 to 200": 7, "200 to 250": 4, "250 to 300": 2, "over 300": 5}, "percent_of_heat_by_branch": {"1": 30, "2": 26, "3": 25, "4": 1, "5": 1, "6": 3, "7 to 45": 14}, "modes_that_carry_the_most_heat": [{"branch": 3, "at": "q = (1/9, 1/9, 1/9)", "equivalent_wavevectors": 8, "frequency_cm-1": 53, "speed_km_per_s": 7.7, "lifetime_ps": 35, "percent_of_heat": 10.1}, {"branch": 2, "at": "q = (2/9, 0, 0)", "equivalent_wavevectors": 6, "frequency_cm-1": 35, "speed_km_per_s": 4.4, "lifetime_ps": 82, "percent_of_heat": 5.3}, {"branch": 1, "at": "q = (2/9, 0, 0)", "equivalent_wavevectors": 6, "frequency_cm-1": 35, "speed_km_per_s": 4.4, "lifetime_ps": 82, "percent_of_heat": 5.3}, {"branch": 1, "at": "q = (2/9, 2/9, 0)", "equivalent_wavevectors": 12, "frequency_cm-1": 50, "speed_km_per_s": 4.5, "lifetime_ps": 44, "percent_of_heat": 5.0}, {"branch": 2, "at": "q = (1/9, 1/9, 1/9)", "equivalent_wavevectors": 8, "frequency_cm-1": 32, "speed_km_per_s": 4.5, "lifetime_ps": 37, "percent_of_heat": 3.8}, {"branch": 1, "at": "q = (1/9, 1/9, 1/9)", "equivalent_wavevectors": 8, "frequency_cm-1": 32, "speed_km_per_s": 4.5, "lifetime_ps": 37, "percent_of_heat": 3.8}, {"branch": 3, "at": "q = (2/9, 2/9, 0)", "equivalent_wavevectors": 12, "frequency_cm-1": 85, "speed_km_per_s": 7.2, "lifetime_ps": 12, "percent_of_heat": 3.4}, {"branch": 3, "at": "q = (1/3, 1/9, 1/9)", "equivalent_wavevectors": 24, "frequency_cm-1": 99, "speed_km_per_s": 7.0, "lifetime_ps": 6.5, "percent_of_heat": 3.2}], "heat_capacity_weighted_anharmonic_linewidth_percent_of_frequency": 1.9, "cubic_forces_at_classical_thermal_displacements_percent_of_harmonic": 15, "four_phonon_percent_of_heat_carrying_phonons_scattering": 4, "tunnelling_percent_of_conductivity": 6}, "ground_state": {"method": "r²SCAN", "program": "dft", "energy_above_hull_meV_per_atom": 71, "magnetic_order": "none"}, "notes_on_the_results": {"notes": ["The conductivity would be 4% higher without four-phonon scattering, and unchanged in the relaxation-time approximation.", "Our own correction for the longest sound waves, which phono3py's mesh samples poorly, gives 14% of the conductivity.", "Tunnelling isn't calculated again for the mean values without four-phonon scattering, with one isotope of each element and in grains, but is held at 0.53 W/(m K).", "By the fitted force constants, the lowest optical mode at Γ is 135 cm⁻¹, with 98% of its kinetic energy on Ca; and the lowest mode of the waves that double the cell, at L, is 108 cm⁻¹, moving the atoms mostly across the wavevector, with 57% of its kinetic energy on Ca, 23% on Ge and 21% on O (17% on O2).", "A separate calculation of its harmonic spectrum, by frozen waves, found no imaginary mode at its own wavevectors."]}, "run_times": {"this_property": ["Drawing of randomly displaced supercells: 1 s on 4 vCPUs (AMD EPYC).", "r²SCAN single point, 16 runs: from 13 s (45 atoms, 4 k-points) to 26 s (45 atoms, 2×2×2 k-mesh) on 4 vCPUs (AMD EPYC), summing to 5.5 min.", "r²SCAN single point, 30 runs: from 10 s (75 atoms, 4 k-points) to 26 s (75 atoms, 12 k-points) on 16 vCPUs, summing to 7.5 min.", "r²SCAN DFPT permittivity and Born charges with their ground state (15 atoms, 4×4×4 k-mesh, further k-points of its own for the field's response): 16 s on 16 vCPUs (AMD EPYC).", "phono3py and FourPhonon, phonon Boltzmann transport with three-phonon scattering and randomly sampled four-phonon processes, after a fit of force constants to given forces (15 atoms, 729 three-phonon q-points): 2.1 min on 16 vCPUs (AMD EPYC).", "Together these used 3.0 vCPU-hours."]}}